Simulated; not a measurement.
{"formula": "BiIn2S4", "space_group": "Imma", "property": "core-level binding energy in X-ray photoemission", "of": {"line": "S 2p3/2"}, "method": {"name": "HSE06 without the valence electrons' spin–orbit coupling, with a core electron lifted to the Fermi level on one atom in a supercell of 56 atoms, and the valence electrons relaxed (ΔSCF)", "program": "dft", "known_error": "In our tests without moments, this calculation in HSE06 missed 25 measured lines of B to Ti by 0.45 eV on average, mostly on the low side."}, "notes": ["The sites of S are numbered as the structure lists them, and a value without a site is the mean over its atoms.", "The energies are the calculation's own, with no measured line to set their scale. In the supercell, the DFT code's search for a lower state of the electrons was off. Satellites, vibrations and surfaces are left out.", "The remaining notes are on the crystal's structure and ground state.", "Another structure of this formula, one built by analogy with a form of BiGa₂S₄, in space group P4/nnc, lies 79 meV per atom below the crystal."], "values": {"binding_energy_from_the_fermi_level_eV": 161.8, "binding_energy_from_the_fermi_level_by_site_eV": {"S1": 161.78, "S2": 161.82}, "counted_from": "the Fermi level"}, "structure": {"cell": {"a": 7.875, "b": 8.095, "c": 11.25}, "sites": [["Bi", "4a", 0, 0, 0], ["In", "4c", 0.25, 0.25, 0.25], ["In", "4e", 0, 0.25, 0.6342], ["S", "8h", 0, 0.024, 0.2501], ["S", "8i", 0.2487, 0.25, 0.0102]], "relaxed_in": "r²SCAN+rVV10", "starting_structure": "a calculated one from the Alexandria database"}, "ground_state": {"method": "r²SCAN+rVV10", "program": "dft", "energy_above_hull_meV_per_atom": 120, "magnetic_order": "none"}, "notes_on_the_results": {"notes": ["The same calculation in plain r²SCAN gives a mean of 163.81 eV. Part of that difference is the core's own, and alike in all of the element's crystals.", "The remaining notes are on the crystal's structure and ground state.", "Spin–orbit coupling takes the ground state's density of states at the Fermi level from 0.25 to 0.30 per eV per atom."]}, "run_times": {"this_property": ["HSE06 single point (14 atoms, 4×4×4 k-mesh): 34 s on 16 vCPUs (Intel Xeon).", "HSE06 ΔSCF core-level binding energy from a ground state and a spin-polarised core-hole run, 2 runs (56 atoms, 16 k-points): 57 to 70 min each on 32 vCPUs (Intel Xeon).", "r²SCAN+rVV10 single point (14 atoms, 4×4×4 k-mesh): 12 s on 4 vCPUs (Intel Xeon).", "r²SCAN single point (14 atoms, 4×4×4 k-mesh): 15 s on 4 vCPUs (Intel Xeon).", "r²SCAN ΔSCF core-level binding energy from a ground state and a spin-polarised core-hole run, 2 runs (56 atoms, 16 k-points): 4.4 to 4.6 min each on 16 vCPUs (Intel Xeon).", "Together these used 70 vCPU-hours."]}}